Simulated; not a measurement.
{"formula": "InGaSe2", "space_group": "I4/mcm", "property": "quasiparticle band gap", "method": {"name": "G₀W₀ from HSE06, without phonons or spin–orbit coupling", "program": "dft"}, "notes": ["Spin–orbit coupling on In can narrow the gap by tenths of an eV or more where its p or d states form a band edge, above all a degenerate one.", "The DFT code gives the quasiparticle levels, and our own scripts extrapolate them in plane waves and k-points and interpolate them onto a denser mesh of k-points.", "Coordinates of k are in the reciprocal axes of the conventional cell.", "The remaining notes are on the crystal's structure and ground state.", "A real form can lie above another if it is made at high pressure or temperature. DFT can also misrank two forms, as r²SCAN puts rutile above anatase, and hcp Co above bcc."], "caution": "Some of these results are doubtful; see the notes after them.", "structure": {"cell": {"a": 8.016, "c": 6.296}, "sites": [["In", "4a", 0, 0, 0.25], ["Ga", "4b", 0, 0.5, 0.25], ["Se", "8h", 0.1632, 0.6632, 0]], "relaxed_in": "r²SCAN+rVV10", "starting_structure": "a calculated one from the Materials Project"}, "values": {"band_gap_eV": 0.54, "gap_type": "indirect, but nearly direct", "valence_top_at": "near k = (0, 0, 0.66)", "conduction_bottom_at": "zone-boundary point k = (1, 0, 0)", "least_direct_gap_eV": 0.6, "least_direct_gap_at": "zone-boundary point k = (1, 0, 0)", "numerical_error_eV": 0.12, "quasiparticle_weight_at_valence_top": 0.78, "quasiparticle_weight_at_conduction_bottom": 0.8, "gap_between_the_same_states_in_HSE06_eV": 0.11, "gap_between_the_same_states_with_bare_exchange_eV": 4.0, "band_gap_with_spin_orbit_eV": null}, "ground_state": {"method": "r²SCAN+rVV10", "program": "dft", "energy_above_hull_meV_per_atom": 86, "band_gap_eV": 0.0, "magnetic_order": "none"}, "notes_on_the_results": {"notes": ["On 64 k-points, with the screening and the empty bands cut off at 100 eV, G₀W₀'s gap is an unconverged 0.34 eV. Extrapolating the mesh, from 27 and 64 points, changes that by −0.01 eV. Extrapolating the basis, by runs with harder PAW files and cutoffs of up to 260 eV on a coarser mesh, and by a remainder that is fitted to higher cutoffs in small cells, changes it by +0.22 eV. An edge lies between the mesh's points, where the correction is interpolated. The numerical error is about ±0.12 eV, mostly from carrying the basis's effect from the coarser mesh to the edge states.", "A gap as narrow as HSE06's screens too strongly, and one step of GW from it is unreliable.", "The gap with spin–orbit coupling isn't given. The coupling's effect is taken from r²SCAN's band edges, and without a hybrid the crystal has hardly any gap.", "The remaining notes are on the crystal's structure and ground state.", "Another structure of this formula, one from the Materials Project in space group I4/mcm too but with its atoms arranged differently, lies 47 meV per atom below the crystal.", "The ground state's bands, in r²SCAN+rVV10, touch or overlap only slightly, and that functional can close a real gap."], "on_the_method": {"known_error": "We have no test from so narrow a gap in HSE06, and in our tests on six crystals whose gaps in r²SCAN are too narrow to start from, G₀W₀ from HSE06 without spin–orbit coupling was 0.1 to 0.5 eV wider than the measured gap."}}, "run_times": {"this_property": ["G₀W₀@HSE06 quasiparticle energies with their ground state, 2 runs (8 atoms, 517 bands, 100 eV screening cutoff): 66 s (3 k-points) and 85 s (3×3×3 k-mesh) on 4 vCPUs (AMD EPYC).", "G₀W₀@HSE06 quasiparticle energies with their ground state, 4 runs (8 atoms): from 47 s (4×4×4 k-mesh, 517 bands, 100 eV screening cutoff) to 95 s (3 k-points, 2,000 bands, 260 eV screening cutoff) on 16 vCPUs (AMD EPYC), summing to 5.2 min.", "r²SCAN+rVV10 single point with band energies (8 atoms, 256 k-points, bands at 5 k-points): 11 s on 4 vCPUs (AMD EPYC).", "r²SCAN single point, 3 runs (8 atoms): from 6 s (45 k-points) to 16 s (8×8×8 k-mesh) on 4 vCPUs (AMD EPYC), summing to 32 s.", "r²SCAN single point with band energies, 2 runs (8 atoms, 256 k-points): 11 s (bands at 146 k-points) and 13 s (bands at 350 k-points) on 16 vCPUs (AMD EPYC).", "r²SCAN single point with band energies, 2 runs (8 atoms, 256 k-points): 12 s (bands at 18 k-points) and 13 s (bands at 13 k-points) on 4 vCPUs (AMD EPYC).", "Together these used 1.7 vCPU-hours."]}}